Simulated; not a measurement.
{"formula": "Li3YBi2Se6", "space_group": "C2/m", "property": "refractive index and optical absorption", "method": {"name": "r²SCAN with spin–orbit coupling, by independent particles, with the shift that would give HSE06's gap without the coupling, and without excitons, local fields or phonons", "program": "dft", "known_error": "In our tests it missed 15 measured gaps of compounds of Tl, Pb or Bi by 0.4 eV on average, mostly too low, and eight refractive indices were 4% too high."}, "notes": ["Each transition is smeared by 0.1 eV, which limits how well an onset is placed.", "The remaining notes are on the crystal's structure and ground state.", "Without spin–orbit coupling, the gap in r²SCAN of a compound of Pb, Bi or Po can be far wider than the real one, as it is in PbTe and Bi₂Te₃.", "With spin–orbit coupling a gap in r²SCAN is usually too narrow, so it needn't be nearer the real one than the gap without."], "caution": "Some of these results are doubtful; see the notes after them.", "values": {"refractive_index_at_long_wavelengths": 3.18, "electronic_permittivity": 10.1, "refractive_index_at_589_nm": 4.21, "refractive_index_at_589_nm_by_polarisation": {"perpendicular to the ab plane": 3.78, "along a": 4.38, "along b": 4.45}, "birefringence_at_long_wavelengths": 0.2, "birefringence_at_589_nm": 0.667, "abbe_number": null, "onset_of_direct_absorption_at_1_per_μm_eV": 1.93, "onset_above_band_gap_eV": 0.34, "onset_of_direct_absorption_at_10_per_μm_eV": 2.01, "direct_absorption_at_589_nm_per_μm": 16, "efficiency_of_an_ideal_solar_cell_0.5_μm_thick_by_direct_absorption_percent": 19.2}, "structure": {"cell": {"a": 7.114, "b": 12.345, "c": 6.974, "beta": 109.79}, "sites": [["Li", "2a", 0, 0, 0], ["Li", "4g", 0, 0.3211, 0], ["Y", "2d", 0, 0.5, 0.5], ["Bi", "4h", 0, 0.1652, 0.5], ["Se", "4i", 0.2579, 0, 0.7581], ["Se", "8j", 0.2492, 0.3366, 0.7582]], "relaxed_in": "r²SCAN", "starting_structure": "a calculated one from the Alexandria database"}, "ground_state": {"method": "r²SCAN", "program": "dft", "energy_above_hull_meV_per_atom": 4, "magnetic_order": "none"}, "notes_on_the_results": {"notes": ["Every transition is moved up by 0.22 eV, which without the coupling would make the least direct gap 2.52 eV, as in HSE06. The coupling narrows r²SCAN's least direct gap by 0.60 eV, to 1.71 eV, which the shift makes 1.93 eV. It narrows r²SCAN's band gap by 0.65 eV, and the same change turns the 2.24 eV in HSE06 into 1.59 eV.", "The absorption at 589 nm is rough: near that height above the edge, a sum on this k-mesh without the coupling is up to 180% off the converged absorption. The absorption that is given below without the coupling is the converged one.", "Up to 9 eV, the mean ε₂, smoothed by 0.1 eV, has peaks of 14 at 2.9 eV and 15 at 4.2 eV.", "Light of 589 nm lies above the direct gap, so the index there is the real part of a complex one, which we haven't tested and which can change fast with the wavelength. The mean index doesn't rise from 656 nm to 486, where it is 4.10 and 4.05, so it has no Abbe number.", "Sunlight (AM1.5G) offers 25.8 mA/cm² above the band gap of 1.59 eV, of which a film 500 nm thick on a mirror, with no reflection at its front, absorbs 16.3 by direct transitions. With only the radiative loss of a perfect absorber with that gap, a film's efficiency would be 19.2%. With so indirect a gap a real film also absorbs with a phonon's help, as silicon does, and could be far more efficient.", "Without the coupling, by the same functional and shift, absorption would reach 1 per μm at 2.66 eV, which is 0.42 eV above its band gap of 2.24 eV; the index at 589 nm would be 3.48; a film's efficiency would be 8.3%."]}, "run_times": {"this_property": ["r²SCAN single point (12 atoms, 36 k-points): 15 s on 4 vCPUs (Intel Xeon).", "HSE06 single point with band energies (12 atoms, 36 k-points, bands at 5 k-points): 19 s on 16 vCPUs (AMD EPYC).", "r²SCAN+SOC single point with band energies (12 atoms, 36 k-points, with a search for the band edges over many further k-points): 12 s on 16 vCPUs (AMD EPYC).", "r²SCAN+SOC single point with independent-particle optics (12 atoms, 36 k-points, 972-point k-mesh for the optics, 264 bands): 15 min on 16 vCPUs (Intel Xeon).", "r²SCAN single point with independent-particle optics (12 atoms, 36 k-points, 972-point k-mesh for the optics, 132 bands): 89 s on 16 vCPUs (Intel Xeon).", "r²SCAN single point with independent-particle optics (12 atoms, 4×4×4 k-mesh, 132 bands, k·p interpolation between the k-points): 94 s on 4 vCPUs (Intel Xeon).", "Together these used 4.7 vCPU-hours."]}}